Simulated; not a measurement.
{"series": "Ions by the loss of H from TaH₅₋ₙClₙ, in the gas", "what_changes": "the number of H ligands that Cl replaces, n", "about": "These values are gathered from the members' own records, and the series may have further members that aren't given here. A pair of members is compared in the methods that have both. The methods disagree on it if two put it in opposite orders, each by more than any stated margin, and it's otherwise too close to tell if one is within that margin. Signs are counted likewise. A percentage is null where the mean size is within the margin. Agreement between methods doesn't show that they're right.", "quantities": [{"quantity": "the threshold at 0 K of dissociative attachment, with the electron on what is lost, in eV", "methods_and_checks": ["A threshold is the least energy that an electron has to bring for the parts at rest, with no barrier or resonance calculated, and a negative one means that the step gives out energy. Single points in PySCF, in a triple-zeta basis with diffuse functions (quadruple zeta for CCSD(T)), on ωB97X-D3(BJ) structures, with a shared spin–orbit shift and, unless the value is vertical, zero-point energy. A member may never have been made. Each ion has the lowest form that any start reached. Other isomers weren't searched for, and may lie lower. Thresholds of attachment aren't checked against measurements."], "members": [{"member": "e⁻ + TaH5 → TaH4 + H⁻", "ωB97M-V": 1.86, "PBE0-D3(BJ)": 2.01, "r²SCAN-D4": 2.02, "B2GP-PLYP-D3(BJ)": 2.1, "CCSD(T)": 1.96}, {"member": "e⁻ + TaH2Cl3 → TaHCl3 + H⁻", "ωB97M-V": 1.72, "PBE0-D3(BJ)": 1.91, "r²SCAN-D4": 1.93, "B2GP-PLYP-D3(BJ)": 2.03, "CCSD(T)": 1.85}, {"member": "e⁻ + TaHCl4 → TaCl4 + H⁻", "ωB97M-V": 1.63, "PBE0-D3(BJ)": 1.8, "r²SCAN-D4": 1.81, "B2GP-PLYP-D3(BJ)": 1.94, "CCSD(T)": 1.76}], "agreement": {"margin": 0.05, "all methods": {"on_each_member's_sign": {"agree": 3, "disagree": 0}, "on_each_pair's_order": {"agree": 3, "disagree": 0}}, "PBE0-D3(BJ) against ωB97M-V": {"on_each_member's_sign": {"agree": 3, "disagree": 0}, "on_each_pair's_order": {"agree": 3, "disagree": 0}, "mean_difference": 0.17, "mean_absolute_difference_as_percent_of_the_mean_size": 9.8, "mean_absolute_difference_in_changes_between_members_as_percent_of_their_mean_size": 17.4}, "r²SCAN-D4 against ωB97M-V": {"on_each_member's_sign": {"agree": 3, "disagree": 0}, "on_each_pair's_order": {"agree": 3, "disagree": 0}, "mean_difference": 0.183, "mean_absolute_difference_as_percent_of_the_mean_size": 10.6, "mean_absolute_difference_in_changes_between_members_as_percent_of_their_mean_size": 21.7}, "B2GP-PLYP-D3(BJ) against ωB97M-V": {"on_each_member's_sign": {"agree": 3, "disagree": 0}, "on_each_pair's_order": {"agree": 3, "disagree": 0}, "mean_difference": 0.287, "mean_absolute_difference_as_percent_of_the_mean_size": 16.5, "mean_absolute_difference_in_changes_between_members_as_percent_of_their_mean_size": 30.4}, "CCSD(T) against ωB97M-V": {"on_each_member's_sign": {"agree": 3, "disagree": 0}, "on_each_pair's_order": {"agree": 3, "disagree": 0}, "mean_difference": 0.12, "mean_absolute_difference_as_percent_of_the_mean_size": 6.9, "mean_absolute_difference_in_changes_between_members_as_percent_of_their_mean_size": 13.0}}}, {"quantity": "the threshold at 0 K of dissociative ionisation, in eV", "methods_and_checks": ["A threshold is the least energy that an electron has to bring for the parts at rest, with no barrier or resonance calculated, and a negative one means that the step gives out energy. Single points in PySCF, in a triple-zeta basis with diffuse functions (quadruple zeta for CCSD(T)), on ωB97X-D3(BJ) structures, with a shared spin–orbit shift and, unless the value is vertical, zero-point energy. A member may never have been made. Each ion has the lowest form that any start reached. Other isomers weren't searched for, and may lie lower. The check that follows covers only the members that are marked as within it. On 16 measured thresholds of dissociative ionisation (of halomethanes, three hydrides and three carbonyls), ωB97M-V is off by a mean of 0.25 eV (2.1%), which passes the limit of 3% that was set beforehand, as do its trends."], "members": [{"member": "e⁻ + TaH5 → TaH4⁺ + H + 2 e⁻", "ωB97M-V": 10.52, "PBE0-D3(BJ)": 10.48, "r²SCAN-D4": 10.58, "B2GP-PLYP-D3(BJ)": 10.44, "CCSD(T)": 10.53}, {"member": "e⁻ + TaH2Cl3 → TaHCl3⁺ + H + 2 e⁻", "ωB97M-V": 9.92, "PBE0-D3(BJ)": 9.84, "r²SCAN-D4": 9.87, "B2GP-PLYP-D3(BJ)": 9.79, "CCSD(T)": 9.91}, {"member": "e⁻ + TaHCl4 → TaCl4⁺ + H + 2 e⁻", "ωB97M-V": 9.65, "PBE0-D3(BJ)": 9.52, "r²SCAN-D4": 9.51, "B2GP-PLYP-D3(BJ)": 9.47, "CCSD(T)": 9.62}], "agreement": {"margin": 0.05, "all methods": {"on_each_member's_sign": {"agree": 3, "disagree": 0}, "on_each_pair's_order": {"agree": 3, "disagree": 0}}, "PBE0-D3(BJ) against ωB97M-V": {"on_each_member's_sign": {"agree": 3, "disagree": 0}, "on_each_pair's_order": {"agree": 3, "disagree": 0}, "mean_difference": -0.0833, "mean_absolute_difference_as_percent_of_the_mean_size": 0.8, "mean_absolute_difference_in_changes_between_members_as_percent_of_their_mean_size": 10.3}, "r²SCAN-D4 against ωB97M-V": {"on_each_member's_sign": {"agree": 3, "disagree": 0}, "on_each_pair's_order": {"agree": 3, "disagree": 0}, "mean_difference": -0.0433, "mean_absolute_difference_as_percent_of_the_mean_size": 0.8, "mean_absolute_difference_in_changes_between_members_as_percent_of_their_mean_size": 23.0}, "B2GP-PLYP-D3(BJ) against ωB97M-V": {"on_each_member's_sign": {"agree": 3, "disagree": 0}, "on_each_pair's_order": {"agree": 3, "disagree": 0}, "mean_difference": -0.13, "mean_absolute_difference_as_percent_of_the_mean_size": 1.3, "mean_absolute_difference_in_changes_between_members_as_percent_of_their_mean_size": 11.5}, "CCSD(T) against ωB97M-V": {"on_each_member's_sign": {"agree": 3, "disagree": 0}, "on_each_pair's_order": {"agree": 3, "disagree": 0}, "mean_difference": -0.01, "mean_absolute_difference_as_percent_of_the_mean_size": 0.2, "mean_absolute_difference_in_changes_between_members_as_percent_of_their_mean_size": 4.6}}}, {"quantity": "the threshold at 0 K of dissociative attachment, with the electron on what remains, in eV", "methods_and_checks": ["A threshold is the least energy that an electron has to bring for the parts at rest, with no barrier or resonance calculated, and a negative one means that the step gives out energy. Single points in PySCF, in a triple-zeta basis with diffuse functions (quadruple zeta for CCSD(T)), on ωB97X-D3(BJ) structures, with a shared spin–orbit shift and, unless the value is vertical, zero-point energy. A member may never have been made. Each ion has the lowest form that any start reached. Other isomers weren't searched for, and may lie lower. Thresholds of attachment aren't checked against measurements."], "members": [{"member": "e⁻ + TaH5 → TaH4⁻ + H", "ωB97M-V": 1.34, "PBE0-D3(BJ)": 1.3, "r²SCAN-D4": 1.33, "B2GP-PLYP-D3(BJ)": 1.43, "CCSD(T)": 1.4}, {"member": "e⁻ + TaH2Cl3 → TaHCl3⁻ + H", "ωB97M-V": 0.76, "PBE0-D3(BJ)": 0.86, "r²SCAN-D4": 1.03, "B2GP-PLYP-D3(BJ)": 0.97, "CCSD(T)": 0.93}, {"member": "e⁻ + TaHCl4 → TaCl4⁻ + H", "note": "The singlet of TaCl4⁻ lies too close to its triplet to be sure of its spin.", "ωB97M-V": 0.47, "PBE0-D3(BJ)": 0.6, "r²SCAN-D4": 0.79, "B2GP-PLYP-D3(BJ)": 0.7, "CCSD(T)": 0.66}], "agreement": {"margin": 0.05, "all methods": {"on_each_member's_sign": {"agree": 3, "disagree": 0}, "on_each_pair's_order": {"agree": 3, "disagree": 0}}, "PBE0-D3(BJ) against ωB97M-V": {"on_each_member's_sign": {"agree": 3, "disagree": 0}, "on_each_pair's_order": {"agree": 3, "disagree": 0}, "mean_difference": 0.0633, "mean_absolute_difference_as_percent_of_the_mean_size": 10.5, "mean_absolute_difference_in_changes_between_members_as_percent_of_their_mean_size": 19.5}, "r²SCAN-D4 against ωB97M-V": {"on_each_member's_sign": {"agree": 3, "disagree": 0}, "on_each_pair's_order": {"agree": 3, "disagree": 0}, "mean_difference": 0.193, "mean_absolute_difference_as_percent_of_the_mean_size": 23.3, "mean_absolute_difference_in_changes_between_members_as_percent_of_their_mean_size": 37.9}, "B2GP-PLYP-D3(BJ) against ωB97M-V": {"on_each_member's_sign": {"agree": 3, "disagree": 0}, "on_each_pair's_order": {"agree": 3, "disagree": 0}, "mean_difference": 0.177, "mean_absolute_difference_as_percent_of_the_mean_size": 20.6, "mean_absolute_difference_in_changes_between_members_as_percent_of_their_mean_size": 16.1}, "CCSD(T) against ωB97M-V": {"on_each_member's_sign": {"agree": 3, "disagree": 0}, "on_each_pair's_order": {"agree": 3, "disagree": 0}, "mean_difference": 0.14, "mean_absolute_difference_as_percent_of_the_mean_size": 16.3, "mean_absolute_difference_in_changes_between_members_as_percent_of_their_mean_size": 14.9}}}]}